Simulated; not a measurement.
{"material": "Fm-3m TiN(100) on P-6m2 MoP(10-11)", "family": "joints between two conductors", "design": {"substrate": "MoP", "film": "TiN", "fit": 1}, "method": "One abrupt interface between two stoichiometric slabs in vacuum, at 0 K, with the film strained to the substrate. Each crystal was relaxed beforehand in r²SCAN+rVV10 in VASP. The learned potential PET-MAD ranked its faces and endings, and with D3 chose the arrangement, and but for a ferromagnet set the film's thinning and inner displacements and each slab's far face, which DFT holds as they are. r²SCAN+rVV10 in our DFT code (PAW, 480 eV, dipole correction) relaxed up to 6 Å on each side of the interface, and the same atoms of each slab alone, for up to three pairs of endings. The values are those of the pair with the highest work of separation less what its two cuts cost in the potential.", "check_against_measurements": {"summary": "The works were compared with published values for 30 pairs. The 6 pairs of solid elements, whose values rest on estimated surface energies, were 0.27 J/m² off (root mean square), but the 24 of a metal on a carbide, nitride or boride, mostly measured as liquid drops and then raised by 28% (the median by which the solid metals' calculated surface energies exceed their liquids' measured surface tensions), were 1.3 J/m² too high on average, and their differences hardly beat predicting none (1.15 against 1.26 J/m²). The work functions of 41 faces, nearly all of elements, were 0.31 eV off, and 0.11 eV too low on average. Works between other compounds, and the distance, are unchecked. About a fifth of the library was added after this comparison: most of its magnets, ordered alloys and semimetals, every crystal of over 24 atoms, and those with Pr, Nd or a noble gas.", "properties": {"work of separation": {"bar": "missed, with an error in a change of 1.18 J/m², against a bar of 0.45 and 1.44 for predicting no change", "least_change_taken_as_resolved": "1.45 J/m²"}, "contact potential": {"bar": "missed, with an error in a change of 0.41 eV, against a bar of 0.30 and 0.82 for predicting no change", "least_change_taken_as_resolved": "0.45 eV"}}}, "warnings": ["Nothing tests whether the two crystals would react, or whether this interface could be grown. Other faces, endings or oxygen contents can give very different values."], "substrate": {"formula": "MoP", "space_group": "P-6m2", "lattice_lengths_A": [3.229, 3.229, 3.18], "face": "(10-11)", "cells_in_the_ending": 1, "outer_planes_before_relaxing": "Mo, P at 0.4 Å, Mo at 2.1 Å, P at 2.5 Å", "bare_work_function_eV": 4.42}, "film": {"formula": "TiN", "space_group": "Fm-3m", "lattice_lengths_A": [4.233, 4.233, 4.233], "face": "(100)", "cells_in_the_ending": 1, "outer_planes_before_relaxing": "TiN, TiN at 2.1 Å", "bare_work_function_eV": 2.8}, "fit": "8 cells of TiN(100) on 5 of MoP(10-11), with [010] along [10-1-2], in 68.4 Å² and 156 atoms; the film is strained by +0.1% and −4.6% in the plane and +1.1% along its normal", "values": {"work_of_separation_J_per_m2": 2.32, "shortest_distance_across_A": 2.25, "contact_potential_eV": -1.62}, "standard_errors": {}, "definitions": {"work_of_separation_J_per_m2": "The energy to part the interface into two relaxed slabs, with the film still strained.", "shortest_distance_across_A": "The shortest distance between an atom of the substrate and one of the film.", "contact_potential_eV": "The film's work function less the substrate's, on the bare faces that join."}, "search": ["the learned potential PET-MAD, with D3's dispersion, relaxed 32 placings, and has a work of separation of 2.18 J/m² for this one", "MoP ends, before relaxing and in one cell of its face, in Mo, P at 0.4 Å, Mo at 2.1 Å, P at 2.5 Å", "TiN ends, before relaxing and in one cell of its face, in TiN, TiN at 2.1 Å"], "other_endings": [], "bonding": "shortest distance across 2.25 Å (N–Mo, the film's atom first); contacts within 1.17 times their covalent radii and 0.7 Å of both atoms' shortest: N–Mo 5.9 per nm² at 2.25–2.55 Å, Ti–P 10.2 per nm² at 2.56–3.08 Å, Ti–Mo 13.2 per nm² at 2.65–3.04 Å", "structure": {"cell_A": [[0.0, 8.469, 0.0], [-8.073, 4.235, 0.0], [0.0, 0.0, 38.4]], "symbols": "P Mo P Mo P Mo P Mo P Mo P Mo P Mo P Mo P Mo P Mo P Mo P Mo P Mo P Mo P Mo P Mo P Mo P Mo P Mo P Mo P Mo P Mo P Mo P Mo P Mo P Mo P Mo P Mo P Mo P Mo Ti N Ti N Ti N Ti N Ti N Ti N Ti N Ti N Ti N Ti N Ti N Ti N Ti N Ti N Ti N Ti N Ti N Ti N Ti N Ti N Ti N Ti N Ti N Ti N Ti N Ti N Ti N Ti N Ti N Ti N Ti N Ti N Ti N Ti N Ti N Ti N Ti N Ti N Ti N Ti N Ti N Ti N Ti N Ti N Ti N Ti N Ti N Ti N", "substrate_atoms": 60, "positions_from_the_learned_potential_A": [[-3.23, 9.64, 7.22], [-3.23, 3.62, 7.73], [-4.85, 2.97, 9.36], [-3.23, 9.61, 9.72], [-4.85, 9.01, 11.45], [-4.84, 2.96, 11.81], [-3.23, 2.35, 13.55], [-4.84, 9.01, 13.9], [-4.84, 4.16, 15.54], [-3.22, 2.34, 15.97], [-4.84, 10.14, 17.86], [-6.54, 8.42, 18.12], [-1.62, 5.41, 7.22], [-1.62, 7.85, 7.73], [-3.23, 7.21, 9.36], [-1.62, 5.37, 9.72], [-3.23, 4.77, 11.45], [-3.23, 7.19, 11.81], [-1.61, 6.6, 13.56], [-3.22, 4.79, 13.88], [-3.22, 8.41, 15.66], [-1.62, 6.61, 16.01], [-3.29, 6.0, 17.79], [-4.83, 4.05, 17.81], [-0.0, 1.17, 7.22], [-0.0, 3.62, 7.73], [-1.62, 2.97, 9.36], [-0.0, 1.14, 9.72], [-1.62, 9.01, 11.45], [-1.62, 2.96, 11.81], [-0.0, 2.37, 13.56], [-1.6, 9.02, 13.9], [-1.62, 4.17, 15.63], [-8.06, 6.61, 16.01], [-1.56, 1.73, 17.82], [-3.14, 8.42, 18.12], [-6.46, 9.64, 7.22], [-6.46, 3.62, 7.73], [-0.0, 7.21, 9.36], [-6.46, 9.61, 9.72], [-0.0, 4.77, 11.45], [-0.0, 7.19, 11.81], [-6.46, 10.82, 13.55], [-0.01, 4.78, 13.9], [-8.07, 12.64, 15.63], [-6.46, 10.81, 15.97], [-0.04, 5.96, 17.82], [-1.8, 4.15, 17.99], [-4.85, 5.41, 7.22], [-4.85, 7.85, 7.73], [-6.46, 7.21, 9.36], [-4.85, 5.37, 9.72], [-6.46, 4.77, 11.45], [-6.46, 7.19, 11.81], [-4.84, 6.6, 13.55], [-6.46, 4.79, 13.88], [-6.46, 8.42, 15.66], [-4.84, 6.62, 15.99], [-6.39, 6.0, 17.8], [-7.88, 4.16, 17.99], [-4.85, 10.58, 30.97], [-2.83, 2.11, 31.18], [-2.83, 2.11, 28.94], [-4.85, 10.58, 28.96], [-4.85, 10.58, 26.85], [-2.83, 2.11, 26.82], [-2.83, 2.11, 24.71], [-4.85, 10.58, 24.73], [-4.85, 10.58, 22.59], [-2.83, 2.11, 22.56], [-2.84, 2.17, 20.09], [-4.85, 10.58, 20.6], [-6.87, 4.22, 30.97], [-4.85, 4.23, 31.18], [-4.85, 4.22, 28.94], [-6.87, 4.22, 28.96], [-6.86, 4.23, 26.85], [-4.85, 4.23, 26.82], [-4.85, 4.23, 24.67], [-6.87, 4.22, 24.7], [-6.88, 4.22, 22.58], [-4.85, 4.22, 22.55], [-4.85, 4.24, 20.49], [-6.91, 4.23, 20.33], [-0.81, 2.11, 30.97], [-6.86, 6.35, 31.18], [-6.87, 6.34, 28.94], [-0.81, 2.11, 28.96], [-0.81, 2.11, 26.85], [-6.86, 6.34, 26.82], [-6.87, 6.34, 24.68], [-0.81, 2.11, 24.72], [-0.82, 2.11, 22.58], [-6.87, 6.34, 22.54], [-6.86, 6.3, 20.37], [-0.82, 2.11, 20.57], [-2.83, 4.22, 30.97], [-0.81, 4.23, 31.18], [-0.81, 4.22, 28.94], [-2.83, 4.22, 28.96], [-2.83, 4.23, 26.85], [-0.81, 4.23, 26.82], [-0.81, 4.23, 24.68], [-2.83, 4.22, 24.7], [-2.82, 4.22, 22.57], [-0.8, 4.22, 22.55], [-0.75, 4.23, 20.43], [-2.78, 4.23, 20.33], [-4.85, 6.34, 30.97], [-2.83, 6.35, 31.18], [-2.83, 6.34, 28.94], [-4.85, 6.34, 28.96], [-4.85, 6.34, 26.85], [-2.83, 6.34, 26.82], [-2.83, 6.34, 24.68], [-4.85, 6.34, 24.72], [-4.85, 6.34, 22.59], [-2.83, 6.34, 22.54], [-2.83, 6.3, 20.36], [-4.85, 6.34, 20.55], [-6.87, 8.46, 30.97], [-4.85, 8.46, 31.18], [-4.85, 8.46, 28.94], [-6.87, 8.46, 28.96], [-6.86, 8.46, 26.85], [-4.85, 8.46, 26.82], [-4.85, 8.46, 24.67], [-6.86, 8.46, 24.7], [-6.86, 8.46, 22.56], [-4.85, 8.46, 22.54], [-4.85, 8.48, 20.42], [-6.84, 8.46, 20.32], [-0.81, 6.34, 30.97], [-6.86, 10.58, 31.18], [-6.87, 10.58, 28.94], [-0.81, 6.34, 28.96], [-0.81, 6.34, 26.85], [-6.86, 10.58, 26.82], [-6.87, 10.58, 24.71], [-0.81, 6.34, 24.72], [-0.8, 6.34, 22.59], [-6.86, 10.58, 22.56], [-6.85, 10.64, 20.09], [-0.8, 6.34, 20.57], [-2.83, 8.46, 30.97], [-0.81, 8.46, 31.18], [-0.81, 8.46, 28.94], [-2.83, 8.46, 28.96], [-2.83, 8.46, 26.85], [-0.81, 8.46, 26.82], [-0.81, 8.46, 24.68], [-2.83, 8.46, 24.7], [-2.84, 8.46, 22.56], [-0.82, 8.46, 22.55], [-0.87, 8.47, 20.43], [-2.86, 8.46, 20.33]], "relaxed_positions_A": [[-3.23, 9.64, 7.22], [-3.23, 3.62, 7.73], [-4.85, 2.97, 9.36], [-3.23, 9.61, 9.72], [-4.85, 9.01, 11.45], [-4.84, 2.96, 11.81], [-3.23, 2.37, 13.57], [-4.85, 9.03, 13.91], [-4.85, 4.2, 15.54], [-3.23, 2.38, 16.0], [-4.85, 10.2, 17.9], [-6.54, 8.48, 18.15], [-1.62, 5.41, 7.22], [-1.62, 7.85, 7.73], [-3.23, 7.21, 9.36], [-1.62, 5.37, 9.72], [-3.23, 4.77, 11.45], [-3.23, 7.19, 11.81], [-1.61, 6.61, 13.57], [-3.23, 4.8, 13.89], [-3.22, 8.45, 15.67], [-1.6, 6.65, 16.02], [-3.29, 6.04, 17.79], [-4.85, 4.11, 17.83], [-0.0, 1.17, 7.22], [-0.0, 3.62, 7.73], [-1.62, 2.97, 9.36], [-0.0, 1.14, 9.72], [-1.62, 9.01, 11.45], [-1.62, 2.96, 11.81], [-0.01, 2.38, 13.57], [-1.61, 9.03, 13.9], [-1.63, 4.21, 15.64], [-8.09, 6.65, 16.02], [-1.57, 1.76, 17.83], [-3.16, 8.48, 18.15], [-6.46, 9.64, 7.22], [-6.46, 3.62, 7.73], [-0.0, 7.21, 9.36], [-6.46, 9.61, 9.72], [-0.0, 4.77, 11.45], [-0.0, 7.19, 11.81], [-6.47, 10.83, 13.57], [-0.01, 4.8, 13.9], [-8.07, 12.69, 15.64], [-6.46, 10.85, 16.0], [-0.05, 6.0, 17.83], [-1.81, 4.19, 18.04], [-4.85, 5.41, 7.22], [-4.85, 7.85, 7.73], [-6.46, 7.21, 9.36], [-4.85, 5.37, 9.72], [-6.46, 4.77, 11.45], [-6.46, 7.19, 11.81], [-4.85, 6.62, 13.55], [-6.47, 4.8, 13.88], [-6.47, 8.44, 15.67], [-4.85, 6.65, 15.99], [-6.4, 6.04, 17.79], [-7.9, 4.19, 18.03], [-4.85, 10.58, 31.02], [-2.83, 2.12, 31.23], [-2.83, 2.11, 28.99], [-4.85, 10.58, 29.02], [-4.85, 10.59, 26.9], [-2.83, 2.12, 26.87], [-2.83, 2.12, 24.75], [-4.85, 10.58, 24.77], [-4.85, 10.59, 22.63], [-2.83, 2.12, 22.59], [-2.86, 2.18, 20.04], [-4.85, 10.59, 20.62], [-6.87, 4.23, 31.02], [-4.85, 4.23, 31.23], [-4.85, 4.23, 28.99], [-6.87, 4.23, 29.02], [-6.87, 4.23, 26.9], [-4.85, 4.23, 26.87], [-4.85, 4.24, 24.72], [-6.87, 4.23, 24.76], [-6.88, 4.21, 22.62], [-4.85, 4.24, 22.57], [-4.85, 4.24, 20.48], [-6.92, 4.23, 20.38], [-0.81, 2.11, 31.02], [-6.87, 6.35, 31.23], [-6.87, 6.35, 28.99], [-0.81, 2.11, 29.02], [-0.81, 2.12, 26.9], [-6.87, 6.35, 26.87], [-6.87, 6.35, 24.72], [-0.81, 2.11, 24.77], [-0.82, 2.12, 22.62], [-6.87, 6.35, 22.55], [-6.86, 6.3, 20.31], [-0.84, 2.12, 20.6], [-2.83, 4.23, 31.02], [-0.81, 4.23, 31.23], [-0.81, 4.23, 28.99], [-2.83, 4.23, 29.02], [-2.83, 4.23, 26.9], [-0.81, 4.23, 26.87], [-0.81, 4.23, 24.73], [-2.83, 4.23, 24.76], [-2.82, 4.22, 22.63], [-0.81, 4.23, 22.59], [-0.75, 4.24, 20.48], [-2.78, 4.23, 20.37], [-4.85, 6.35, 31.02], [-2.83, 6.35, 31.23], [-2.83, 6.35, 28.99], [-4.85, 6.35, 29.02], [-4.85, 6.35, 26.9], [-2.83, 6.35, 26.87], [-2.83, 6.34, 24.73], [-4.85, 6.35, 24.76], [-4.85, 6.35, 22.61], [-2.83, 6.35, 22.55], [-2.83, 6.3, 20.3], [-4.85, 6.36, 20.58], [-6.87, 8.47, 31.02], [-4.85, 8.47, 31.23], [-4.85, 8.47, 28.99], [-6.87, 8.47, 29.02], [-6.87, 8.47, 26.9], [-4.85, 8.47, 26.87], [-4.85, 8.46, 24.73], [-6.87, 8.47, 24.75], [-6.86, 8.5, 22.6], [-4.85, 8.46, 22.58], [-4.85, 8.48, 20.46], [-6.84, 8.47, 20.37], [-0.81, 6.35, 31.02], [-6.87, 10.59, 31.23], [-6.87, 10.58, 28.99], [-0.81, 6.35, 29.02], [-0.81, 6.35, 26.9], [-6.87, 10.58, 26.87], [-6.87, 10.59, 24.76], [-0.81, 6.35, 24.77], [-0.8, 6.36, 22.62], [-6.86, 10.59, 22.59], [-6.84, 10.65, 20.04], [-0.79, 6.35, 20.6], [-2.83, 8.47, 31.02], [-0.81, 8.47, 31.23], [-0.81, 8.47, 28.99], [-2.83, 8.47, 29.02], [-2.83, 8.47, 26.9], [-0.81, 8.47, 26.87], [-0.81, 8.47, 24.73], [-2.83, 8.47, 24.74], [-2.84, 8.48, 22.6], [-0.82, 8.47, 22.59], [-0.87, 8.47, 20.47], [-2.85, 8.47, 20.38]], "largest_force_eV_per_A": 0.057}, "run_times": ["structure search with the learned potential PET-MAD and D3 (156 atoms): 140 s on 16 vCPUs (Intel Xeon).", "r²SCAN+rVV10 relaxation of a slab in our DFT code, 3 runs (60 to 156 atoms): 39 to 240 s each on 16 vCPUs (AMD EPYC).", "r²SCAN+rVV10 single point of a slab in our DFT code, 3 runs (60 to 156 atoms): 37 to 365 s each on 16 vCPUs (AMD EPYC)."]}